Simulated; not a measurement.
{"formula": "Ti3SiC2", "space_group": "P6_3/mmc", "property": "optical response and colour of a metal", "method": {"name": "r²SCAN", "program": "dft", "known_error": "In our tests on 21 metals, its reflectance near 633 nm missed the measured one by 4 percentage points in the median, but by 19 to 28 in copper, TiN and AuAl₂, and in an earlier test by 38 in VN."}, "notes": ["The spectrum is that of independent particles, without local fields or spin–orbit coupling. The free electrons' damping isn't calculated, but taken as 0.1 eV. The transitions between bands are smeared by 0.1 eV, and their lifetimes, which would smooth peaks and dips, are left out.", "A reflectance is a flat surface's at normal incidence, and the colour is that of its mirror reflection in daylight. They and ε are means over polarisations. The film is free-standing and has that mean ε, and the sunlight is AM1.5G. The sphere is far smaller than the wavelength, and a value for a range is a mean over photon energy.", "The lowest plasmon is taken as the first energy at which ε₁ rises through zero with an ε₂ under 2, or under 5 if that zero is sharp. The strongest peak of energy loss can lie far higher. Over 8 eV ε₁ often grazes zero, so the plasmon can be many eV wide, and another zero could have counted. Its energy hasn't been tested against measurement."], "structure": {"cell": {"a": 3.067, "c": 17.68}, "sites": [["Ti", "2a", 0, 0, 0], ["Ti", "4f", "1/3", "2/3", 0.1349], ["Si", "2b", 0, 0, 0.25], ["C", "4f", "1/3", "2/3", 0.5725]], "relaxed_in": "r²SCAN", "starting_structure": "a measured one from the Crystallography Open Database"}, "values": {"unscreened_plasma_energy_of_free_electrons_eV": 4.29, "least_unscreened_plasma_energy_over_polarisations_eV": 4.02, "polarisation_of_plasmon_and_onset": "none, as they are those of the mean ε", "lowest_plasmon_eV": 18.2, "interband_onset_eV": null, "reflectance_percent": {"450 nm": 49, "550 nm": 51, "633 nm": 52, "650 nm": 53}, "permittivity_at_633_nm": {"ε1": 3.2, "ε2": 21}, "interband_ε2": {"0.5 eV": 22, "0.75 eV": 17, "1 eV": 21, "1.25 eV": 28, "1.5 eV": 26, "2 eV": 21, "3 eV": 15, "5 eV": 12}, "colour_CIELAB": {"L*": 77, "a*": 0, "b*": 2, "C*": 2}, "sunlight_absorbed_by_an_opaque_piece_percent": 46, "daylight_through_a_10_nm_film_percent": 22, "width_of_hyperbolic_range_eV": 0.0, "absorption_of_a_small_sphere_in_water_um2_per_um3": {"400 to 700 nm": 13, "700 to 1350 nm": 4.5}, "mean_interband_ε2_from_800_to_2500_nm": 23}, "ground_state": {"method": "r²SCAN", "program": "dft", "energy_above_hull_meV_per_atom": 0, "magnetic_order": "none"}, "notes_on_the_results": {"notes": ["The free electrons' plasma energy is 4.29 eV (4.4 across c and 4.0 along c). The mean ε₁ first rises through zero at 0.80 eV, but with an ε₂ of 21 that is too damped to count as a plasmon. The lowest zero that is sharp, or has little loss, is the plasmon at 18.20 eV.", "Up to 8 eV, the mean ε₂ of the transitions between bands has local peaks of 28 at 1.3 eV and 9.7 at 7.5 eV. It is already over 1 at 0.3 eV, the lowest energy that is looked at, so no onset is given. A clear window, in which it stays under 1 just above the plasmon, is looked for only where the plasmon lies under 5 eV.", "The absorption of a small sphere of it in water has no strong, clear peak between 0.5 and 5 eV, but rises to 44 μm² per μm³ by 5 eV. The sphere's plasmon needs ε₁ near −3.5 and a small ε₂.", "From 4.63 eV to 5.22 eV, ε₁ is negative for one polarisation and positive for another, and that is the widest of several such stretches. But to count as hyperbolic it has to be larger in size than ε₂ in both, and no such range is 0.05 eV wide. Within that stretch it comes nearest at 4.88 eV, where ε is −1.7 + 12i across c and 1.8 + 13i along c."]}, "run_times": {"this_property": ["r²SCAN single point with independent-particle optics (12 atoms, 588 k-points, 77 empty bands): 29 min on 4 vCPUs (AMD EPYC)."]}}